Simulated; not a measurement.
{"formula": "Co2IrGa", "space_group": "F-43m", "property": "band gap", "method": {"name": "HSE06, without phonons or spin–orbit coupling", "program": "dft", "known_error": "In our tests HSE06 closed several narrow gaps, of up to 0.3 eV, and an optical one of 0.75 eV. A zero can also be false where the real crystal has a lower symmetry."}, "notes": ["The remaining notes are on the crystal's structure and ground state.", "r²SCAN puts the magnetic metals Cr, Fe and Co too low in energy beside many of their compounds, so one that has been made can seem unstable, most of all where that element is among its competing phases.", "r²SCAN can give a metal moments that are too large, or that the real one lacks, and can choose the wrong order."], "caution": "The crystal's structure or ground state is in some doubt; see the notes after the results.", "values": {"band_gap_eV": 0.0}, "structure": {"cell": {"a": 5.857}, "sites": [["Co", "4a", 0, 0, 0], ["Co", "4c", 0.25, 0.25, 0.25], ["Ir", "4b", 0.5, 0.5, 0.5], ["Ga", "4d", 0.75, 0.75, 0.75]], "relaxed_in": "r²SCAN", "starting_structure": "a calculated one from the Alexandria database"}, "ground_state": {"method": "r²SCAN", "program": "dft", "energy_above_hull_meV_per_atom": 78, "band_gap_eV": 0.0, "band_gap_with_spin_orbit_eV": 0.0, "magnetic_order": "ferromagnetic"}, "notes_on_the_results": {"notes": ["Neither spin has a gap at the Fermi level in HSE06.", "The remaining notes are on the crystal's structure and ground state.", "Spin–orbit coupling takes the ground state's density of states at the Fermi level from 0.89 to 0.49 per eV per atom. So large a change may come from a sharp peak, and is then unreliable."]}, "run_times": {"this_property": ["HSE06 single point with band energies (4 atoms, 7×7×7 k-mesh, bands at 9 k-points, spin-polarised): 32 s on 16 vCPUs (AMD EPYC).", "HSE06 single point (4 atoms, 7×7×7 k-mesh, spin-polarised): 17 s on 16 vCPUs (AMD EPYC).", "Together these used 13 vCPU-minutes."]}}